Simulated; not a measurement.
{"formula": "Al5P3S3", "space_group": "Pmm2", "property": "Seebeck coefficient against doping and temperature", "of": {"carriers": "holes"}, "method": {"name": "Boltzmann equation at a constant relaxation time, on HSE06's bands with spin–orbit coupling, as our own script fitted them to its levels and r²SCAN's", "program": "The DFT code and BoltzTraP2 26.3.1", "known_error": "In our only tests with gaps over 1 eV in r²SCAN, on three oxides and TiCoSb, whose gaps reach 2.2 eV, it fell short of all 14 measured coefficients, typically by a third. Our checks add no k-points between the lines that a note describes, so a value can occasionally be off by several times what they show, above all where many bands cross near an edge, as in a supercell."}, "notes": ["Each mass is that of one parabolic band with as many holes and the same conductivity or Seebeck coefficient.", "While one sign of carrier conducts, the coefficient depends on how the relaxation time changes with energy, and not on its length. The second set of values has scattering in proportion to the density of states, which in doped crystals missed measurements by more, nearly always falling short, and sometimes had the wrong sign.", "The highest power factor is sought among the dopings of 10¹⁷ to 10²¹ per cm³ that give the coefficient the carriers' own sign, and leave the Fermi level within 0.5 eV of the gap.", "Doping only moves the Fermi level in the static crystal's bands, which is crude at 10²¹ per cm³. Phonon drag and polarons are left out, and whether the crystal can be so doped or so heated isn't calculated.", "The remaining notes are on the crystal's structure and ground state.", "The gap in r²SCAN is typically 20 to 30% too narrow, by our tests."], "caution": "Some of these results are doubtful; see the notes after them.", "values": {"net_doping_per_cm3": [1e+18, 1e+19, 1e+20, 1e+21], "seebeck_coefficient_microvolt_per_K": {"300 K": [630, 431, 235, 49], "600 K": [685, 487, 288, 89], "900 K": [714, 515, 316, 116]}, "seebeck_coefficient_with_scattering_by_density_of_states_microvolt_per_K": {"300 K": [619, 421, 230, 70], "600 K": [698, 499, 302, 102], "900 K": [726, 527, 328, 122]}, "seebeck_coefficient_by_axis_microvolt_per_K": {"a": {"300 K": [632, 434, 238, 50], "600 K": [687, 488, 289, 88], "900 K": [713, 515, 316, 113]}, "b": {"300 K": [null, null, null, null], "600 K": [null, null, null, null], "900 K": [null, null, null, null]}, "c": {"300 K": [584, 385, 182, null], "600 K": [653, 455, 260, null], "900 K": [748, 550, 358, 217]}}, "conductivity_over_relaxation_time_1e18_per_ohm_m_s": {"300 K": [0.02, 0.2, 2.0, 18], "600 K": [0.019, 0.19, 1.9, 17], "900 K": [0.018, 0.18, 1.8, 17]}, "conductivity_over_relaxation_time_by_axis_1e18_per_ohm_m_s": {"a": {"300 K": [0.058, 0.57, 5.7, 52], "600 K": [0.055, 0.55, 5.4, 51], "900 K": [0.052, 0.52, 5.2, 49]}, "b": {"300 K": [null, null, null, null], "600 K": [null, null, null, null], "900 K": [null, null, null, null]}, "c": {"300 K": [0.0022, 0.022, 0.2, null], "600 K": [0.0014, 0.014, 0.13, null], "900 K": [0.0013, 0.013, 0.13, 1.4]}}, "fermi_level_below_the_valence_band_top_eV": {"300 K": [-0.13, -0.07, -0.01, 0.12], "600 K": [-0.31, -0.19, -0.06, 0.12], "900 K": [-0.49, -0.31, -0.13, 0.12]}, "conductivity_mass_in_electron_masses": {"300 K": [1.4, 1.4, 1.4, 1.6], "600 K": [1.5, 1.5, 1.5, 1.6], "900 K": [1.6, 1.6, 1.6, 1.7]}, "seebeck_mass_in_electron_masses": {"300 K": [2.9, 2.9, 2.8, 1.7], "600 K": [2.2, 2.2, 2.1, 1.6], "900 K": [1.8, 1.8, 1.8, 1.4]}, "highest_power_factor_over_relaxation_time_1e10_W_per_m_K2_s": {"300 K": 12, "600 K": 21, "900 K": 27}, "doping_at_that_power_factor_per_cm3": {"300 K": 2e+20, "600 K": 4e+20, "900 K": 5e+20}, "seebeck_coefficient_at_that_power_factor_microvolt_per_K": {"300 K": 168, "600 K": 178, "900 K": 179}, "gap_of_these_bands_eV": 2.51}, "structure": {"cell": {"a": 3.793, "b": 11.369, "c": 5.44}, "sites": [["Al", "1a", 0, 0, 0], ["Al", "2g", 0, 0.3432, 0.0155], ["Al", "2h", 0.5, 0.171, 0.5041], ["P", "1c", 0.5, 0, 0.2571], ["P", "2g", 0, 0.1739, 0.7588], ["S", "1b", 0, 0.5, 0.7837], ["S", "2h", 0.5, 0.336, 0.2645]], "relaxed_in": "r²SCAN", "starting_structure": "a calculated one from the Alexandria database"}, "ground_state": {"method": "r²SCAN", "program": "dft", "energy_above_hull_meV_per_atom": 11, "magnetic_order": "none"}, "notes_on_the_results": {"notes": ["The bands are r²SCAN's, corrected by a fit to HSE06's own levels at 60 k-points. Near the edges the fit misses a point that is left out of it by about 1 meV, on average.", "The bands have a gap of 2.51 eV, against a gap of 1.99 eV in r²SCAN with spin–orbit coupling.", "Within 0.3 eV of their top, the valence bands have maxima at Γ (one valley) and at the zone-boundary point k = (0, 0.5, 0) (one valley, 0.19 eV lower). Here k is in the reciprocal axes of the conventional cell. Valleys with a barrier of under 15 meV between them count as one. Where two bands cross, the interpolation can make the crossing look like a valley.", "The sums count the calculated bands' states within 1.2 eV of the band edges, with BoltzTraP2's limit on the Fermi function's argument (fd._FD_XMAX) set to 60. For the second set, our script finds the mean squared velocity at each energy in bins of 0.005 meV, on up to eight randomly shifted k-meshes.", "BoltzTraP2 interpolated the bands from 307 k-points that symmetry leaves distinct, and misses further points near the edges by about 1 meV. The crystal's lattice planes lie up to 11.4 Å apart, so each k-point near a band edge was put on a line of 12 across the zone, at right angles to those planes. As a check, the sums were repeated with lines of half as many, and with a Fourier series that is smoother from one line to the next, each time with other random shifts. That changes the given tables of Seebeck coefficients and conductivities by 5% or less, with a coefficient's size taken as at least 86 μV/K and at most 500. Any that it changes by over 5%, or doesn't give, is null, as is an axis's coefficient wherever its conductivity is. So is any mass or power factor that rests on one, or itself changes by over 10%, or whose best doping isn't settled. The values along an axis are null wherever it conducts under 2% as well as the best, since the fit's errors of a few meV can exceed the bands' own dispersion along it.", "The values without an axis are for grains of all orientations side by side. It can conduct under 5% as well along b and along c as it does at best, so the coefficient there is of little use."]}, "run_times": {"this_property": ["r²SCAN+SOC single point with band energies, 4 runs (11 atoms, 40 k-points): from 7 s (bands at 12 k-points) to 13 s (bands at 89 k-points) on 16 vCPUs, summing to 41 s.", "r²SCAN+SOC single point with band energies (11 atoms, 40 k-points, bands at 2 k-points): 23 s on 4 vCPUs (Intel Xeon).", "Gaussian-process model of a hybrid's correction to the bands, 3 runs: 1 to 2 s each on 4 vCPUs (Intel Xeon), summing to 5 s.", "HSE06+SOC single point with band energies, 2 runs (11 atoms, 30 k-points, light settings): 56 s (bands at 28 k-points) and 2.6 min (bands at 20 k-points) on 16 vCPUs.", "r²SCAN+SOC single point with band energies (11 atoms, 40 k-points, bands at 155 k-points): 87 s on 16 vCPUs (Intel Xeon).", "BoltzTraP2, band interpolation and Boltzmann transport, 3 runs (11 atoms, 18 bands): from 16 s to 29 s (both of those: 307 irreducible k-points) on 4 vCPUs (AMD EPYC), summing to 73 s.", "BoltzTraP2, band interpolation and search for valleys (11 atoms, 18 bands, 158 irreducible k-points): 4 s on 4 vCPUs (AMD EPYC).", "Together these used 98 vCPU-minutes."]}}